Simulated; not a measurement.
{"formula": "Ni2Si0.125Ge0.875O4", "space_group": "Fd-3m", "property": "random alloy", "of": {"alloy": "Ni2Si1-xGexO4", "x": 0.875}, "method": {"name": "r²SCAN+U (U = 2.4 eV on Ni) on a special quasirandom cell of 112 atoms, at 0 K and without the entropy of mixing; the gap is HSE06's without spin–orbit coupling, from that cell's highest filled level to its lowest empty one", "program": "The DFT code, and icet 4.0 for the arrangement", "known_error": "In our tests on 44 magnetic insulators of 3d metals, HSE06 missed the measured gap, mostly an edge of absorption, by 0.7 eV on average, and was usually too wide."}, "notes": ["The gap is that of one small arrangement, whose outermost levels may lie on a few atoms, so it can differ in a larger cell.", "In our tests two codes' mixing energies differed by up to 1.3 meV per atom, which here would be 0.08 eV in the interaction parameter.", "r²SCAN+U can choose the wrong magnetic order for an end member, or give one to a crystal that really has none.", "The cell holds only 2 Si atoms, so it is a rough stand-in for a random alloy.", "The distances are means over each shared site's 4 nearest atoms."], "structure": {"origin_choice": 2, "cell": {"a": 8.216}, "sites": [["Ni", "16c", 0, 0, 0], [{"Si": 0.125, "Ge": 0.875}, "8b", 0.375, 0.375, 0.375], ["O", "32e", 0.251, 0.251, 0.251]], "relaxed_in": "r²SCAN+U", "starting_structure": "one between the relaxed Ni2SiO4 and Ni2GeO4, both begun in the structure of Ni2SiO4, which is a measured one from the Crystallography Open Database"}, "values": {"band_gap_eV": 4.02, "mixing_energy_meV_per_atom": 0.8, "interaction_parameter_eV_per_shared_site": 0.053, "formation_energy_eV_per_atom": -1.645, "net_spin_moment_μB_per_atom": 0.0, "mean_sizes_of_spin_moments_in_atomic_spheres_μB": {"Ni": 1.7, "O": 0.07}, "density_g_per_cm3": 5.95, "volume_Å3_per_atom": 9.9, "volume_above_vegards_law_percent": 0.0, "mean_nearest_neighbour_distances_Å": {"Si–O": 1.66, "Ge–O": 1.78}}, "ground_state": {"method": "r²SCAN+U", "program": "dft", "energy_above_hull_meV_per_atom": 1}, "notes_on_the_results": {"notes": ["The cell's spins were started in the antiferromagnetic order that was found for Ni2GeO4. No other start was tried, so a lower state may exist, and a real alloy's spins may be disordered. The mixing energy is taken from each end member's own lowest state, which for Ni2SiO4 is antiferromagnetic.", "The structure is the supercell's average, in Ni2SiO4's symmetry, and the atoms lie up to 0.10 Å from its sites. A learned potential took the relaxation's first steps, and DFT finished it.", "The formation energy is relative to Ni's fitted energy, diamond Ge, diamond Si and O₂'s fitted energy."]}, "run_times": {"this_property": ["r²SCAN+U single point, 11 runs: from 3 s (14 atoms, 4×4×4 k-mesh, light settings) to 70 s (28 atoms, 216 k-points, spin-polarised) on 4 vCPUs, summing to 2.9 min.", "r²SCAN+U relaxation (14 atoms, 4×4×4 k-mesh, spin-polarised, 5 steps): 9 s on 4 vCPUs (Intel Xeon 6975P-C).", "r²SCAN+U single point with band energies (28 atoms, 216 k-points, bands at 43 k-points, spin-polarised): 48 s on 16 vCPUs (AMD EPYC).", "r²SCAN+U single point with band energies (28 atoms, 216 k-points, bands at 6 k-points, spin-polarised): 56 s on 4 vCPUs (Intel Xeon 6975P-C).", "The learned potential PET-OMat, first guess at the structure, which DFT may not use (14 atoms): 9 s on 4 vCPUs (AMD EPYC).", "r²SCAN+U single point, 9 runs: from 5 s (14 atoms, 4×4×4 k-mesh, light settings) to 20 s (28 atoms, 32 k-points, spin-polarised, light settings) on 4 vCPUs (AMD EPYC), summing to 1.7 min.", "r²SCAN+U single point, 2 runs (spin-polarised): 21 s (28 atoms, 216 k-points) and 9.1 min (112 atoms, 60 k-points) on 16 vCPUs (AMD EPYC).", "r²SCAN+U relaxation (14 atoms, 4×4×4 k-mesh, spin-polarised, 5 steps): 12 s on 4 vCPUs (AMD EPYC).", "r²SCAN+U relaxation (112 atoms, 12 k-points, spin-polarised, 4 steps): 2.9 min on 16 vCPUs (AMD EPYC).", "r²SCAN+U single point with band energies, 4 runs (spin-polarised): from 18 s (28 atoms, 216 k-points, bands at 6 k-points) to 15 min (112 atoms, 60 k-points, bands at 48 k-points) on 16 vCPUs (AMD EPYC), summing to 26 min.", "The learned potential PET-OMat, relaxations of the shaken end members, with the choice of their supercell (112 atoms): 47 s on 4 vCPUs (AMD EPYC).", "icet and the learned potential PET-OMat, search for a special quasirandom structure, and its relaxation to start DFT from (112 atoms): 25 s on 4 vCPUs (AMD EPYC).", "HSE06 single point with band energies (112 atoms, 4 k-points, bands at 1 k-point, spin-polarised): 2.5 min on 32 vCPUs (AMD EPYC).", "Together these used 12 vCPU-hours.", "Its runs, timed or not, include those on its pure end members."]}}